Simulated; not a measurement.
{"formula": "KNaSO4", "space_group": "P-3m1", "property": "refractive index and optical absorption", "method": {"name": "r²SCAN by independent particles, moved to HSE06's gap, without excitons, local fields, phonons or spin–orbit coupling", "program": "dft", "known_error": "In our tests on 54 crystals with direct gaps over 1.2 eV, it missed the refractive index measured below the gap by 3% on average, while Abbe numbers were about a quarter too high, and absorption near the edge was often only half the measured."}, "notes": ["The onsets share the error of HSE06's gap. In our tests on 19 crystals other than halides to which it gave over 6 eV, HSE06 missed the measured gap, mostly an edge of absorption, by 0.65 eV on average, and was usually too narrow.", "The remaining notes are on the crystal's structure and ground state.", "A real form can lie above another if it is made at high pressure or temperature. DFT can also misrank two forms, as r²SCAN puts rutile above anatase, and hcp Co above bcc.", "The gap in r²SCAN is typically 20 to 30% too narrow, by our tests."], "caution": "The crystal's structure or ground state is in some doubt; see the notes after the results.", "structure": {"cell": {"a": 5.584, "c": 7.15}, "sites": [["K", "2d", "1/3", "2/3", 0.1629], ["Na", "1a", 0, 0, 0], ["Na", "1b", 0, 0, 0.5], ["S", "2d", "1/3", "2/3", 0.7175], ["O", "2d", "1/3", "2/3", 0.5139], ["O", "6i", 0.1888, 0.8112, 0.7912]], "relaxed_in": "r²SCAN", "starting_structure": "a calculated one from the Materials Project"}, "values": {"refractive_index_at_long_wavelengths": 1.54, "electronic_permittivity": 2.37, "refractive_index_at_589_nm": 1.55, "refractive_index_at_589_nm_by_polarisation": {"across c": 1.54, "along c": 1.56}, "birefringence_at_long_wavelengths": 0.014, "birefringence_at_589_nm": 0.015, "abbe_number": 84, "onset_of_direct_absorption_at_1_per_μm_eV": 8.84, "onset_above_band_gap_eV": 1.65, "onset_of_direct_absorption_at_10_per_μm_eV": 9.25, "direct_absorption_at_589_nm_per_μm": 0, "efficiency_of_an_ideal_solar_cell_0.5_μm_thick_by_direct_absorption_percent": 0.0}, "measured": ["Measured on KNaSO4 (P3m1): refractive index 1.49 (powder, at 589 nm, in the basal plane, grain immersion).", "Measured on Na3K3(SO4)3 (phase not stated): refractive index 1.49 (at 589 nm, in the basal plane).", "Measured on Na3K3(SO4)3 (phase not stated): refractive index 1.495 (at 589 nm, along c).", "Measured on KNaSO4 (P3m1): refractive index 1.494 (powder, at 589 nm, along c, grain immersion)."], "ground_state": {"method": "r²SCAN", "program": "dft", "energy_above_hull_meV_per_atom": 34, "magnetic_order": "none"}, "notes_on_the_results": {"notes": ["Every transition is moved up by 1.08 eV, which makes the least direct gap 7.29 eV, as in HSE06. The band gap in HSE06 is 7.19 eV, and without phonons nothing is absorbed between the two.", "The transition across r²SCAN's least direct gap, at Γ, is forbidden or nearly so: its Kane energy 2|p|²/m is under 0.01 eV. The first transition at that point whose mean Kane energy is 1 eV or more lies 1.63 eV higher.", "Direct absorption that is under 1 per μm, but can still matter in a thick piece, begins at the least direct gap of 7.29 eV.", "The polarisations' onsets lie close together: their spread, from where one reaches 1 per μm to where all do, is 0.03 eV.", "Up to 14 eV, the mean ε₂, smoothed by 0.1 eV, has peaks of 2.3 at 10.1 eV, 3.2 at 11.4 eV and 2.8 at 12.9 eV.", "The remaining notes are on the crystal's structure and ground state.", "Another structure of this formula, one from the Materials Project in space group P3m1, lies 20 meV per atom below the crystal."]}, "run_times": {"this_property": ["HSE06 single point with band energies (14 atoms, 36 k-points, bands at 4 k-points): 10 s on 16 vCPUs (AMD EPYC).", "r²SCAN single point with independent-particle optics (14 atoms, 100 k-points, 93 bands, k·p interpolation between the k-points): 32 s on 4 vCPUs (AMD EPYC).", "r²SCAN single point with independent-particle optics (14 atoms, 100 k-points, 1 k-point for the optics, 30 empty bands): 9 s on 4 vCPUs (AMD EPYC).", "Together these used 5.4 vCPU-minutes."]}}